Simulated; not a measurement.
{"property": "binding energies and charge levels of a defect pair", "host": "silicon", "formula": "Si", "space_group": "Fd-3m", "defect": "Ge on a site of Si next to an interstitial Ni", "symbol": "Ge_Si–Ni_i", "method": "The defects' values and the gaps are calculated by DFT, and not measured. The main ones are the hybrid HSE06's, with r²SCAN's beside them where those were obtained. The program is the DFT code, a plane-wave PAW code, at 420 eV, with one mean-value k-point in each supercell. In every functional the cell is held at r²SCAN's lattice, and the host's sites and the distances between them are r²SCAN's. At each charge r²SCAN relaxed many starts in the small cell (sites, bonds made or broken, spins and random moves), and the best of those in the main cell. HSE06 then relaxed the best few at the charges that might be stable, with further starts where a carrier might settle on one atom. In the main cell the lowest states' energies add r²SCAN's change from that k-point to a 2×2×2 mesh. Charged cells have Kumagai and Oba's correction (Phys. Rev. B 89, 195205), by our own code, with the static permittivity. Band edges are the perfect crystal's in the same functional, a hybrid's from a coarse mesh plus r²SCAN's change to a fine one, and they aren't shifted to the measured gap. As a check of the size, r²SCAN's lowest structures were relaxed again in the large cell. There is no spin–orbit coupling, dispersion term or vibrational energy. Each run's spin is collinear and fixed. Open shells with no net spin were tried only on dangling bonds in a covalent crystal, or where some moments had turned over by themselves. Holes on separate anions were mostly tried only with parallel spins, so their net spin is undecided.", "known_error": "Against 60 measured levels of pairs, most of them in Si and none a deep one in an oxide, this method's HSE06 missed by 0.09 eV on average and by at most 0.42, so close levels or spins may be in the wrong order, and 14 of the 60 came out metastable or at or beyond a band's edge. Against 18 measured binding energies HSE06 missed by 0.21 eV on average and by at most 0.74, nearly always binding too strongly. Other functionals' values weren't checked against measurements. Levels in wide-gap oxides and nitrides are probably less sure, since they move with the share of exact exchange. The large cell moved about 95% of r²SCAN's levels and bindings by 0.09 eV or less, though it tends to move a layered host's further. Searching 61 defects again, with three times the random moves, found a lower state in HSE06 for 5 of them, by 0.2 to 0.5 eV, and at 7 of 183 stable charges.", "definitions": "The two parts are nearest neighbours of their kinds of site, and an interstitial lies beside its partner or on an atom beside it. A binding energy is the separate parts' energy less the pair's, so it's positive where they attract. At a fixed charge the parts share it in the cheapest way that their counted states allow, which may leave a hole (h⁺) or an electron (e⁻) to the crystal. At a given Fermi level each has its own stable charge, and electrons come and go at that level. A neutral defect is the lowest of its neutral state and its charged ones with their carriers given to the crystal, at the band's edge or self-trapped. Each charge has the lowest sites, shape and spin that were found for it, so a level may join states on unlike sites. Levels are thermodynamic. Stable charges, structures and unlabelled values are HSE06's. A level at or just beyond an edge is of a localised state, and may lie inside the real gap, above all where HSE06's is too narrow. Another functional's values are for the same charges, from its own valence band, and may lie outside its own gap. They're left out where no such state was obtained in it, or its lowest isn't counted. A state isn't counted if a carrier has over 30% of its weight spread on the far half of the atoms, so shallow, hydrogen-like levels are missing, and such a donor or acceptor shows as charged across the gap. Nor is one in which the host breaks down at an extreme charge, by joining its anions with more holes than the parts bring or by further atoms leaving their sites, though most that have a milder charge's shape do count, as do most pairs with v_O at +2. Such states weren't searched in full. A state's energy is its cell's less the perfect cell's, with its electrons exchanged at the valence band's top and no reservoir for its atoms. Its nearest atoms are in Å from its middle. An atom's moment is the spin in its share of the cell, which can be a neighbour's dangling bond's. A small v is a vacancy.", "notes_with_values_in_HSE06_unless_they_name_another_method": ["Some of these results are doubtful; see the notes after them."], "band_gap_eV": {"HSE06": 1.14, "r2SCAN": 0.77}, "binding_energies": {"at_fixed_charge": [{"reaction": "Ge_Si(0) + Ni_i(0) + h⁺ → Ge_Si–Ni_i(+1)", "binding_eV": {"HSE06": -0.07}}, {"reaction": "Ge_Si(0) + Ni_i(0) → Ge_Si–Ni_i(0)", "binding_eV": {"HSE06": -0.1, "r2SCAN": -0.12, "r2SCAN_in_the_large_cell": -0.12}}], "by_fermi_level_in_HSE06": [{"fermi_level": "the valence band's top", "reaction": "Ge_Si(0) + Ni_i(0) → Ge_Si–Ni_i(+1) + e⁻", "binding_eV": {"HSE06": -0.07}}, {"fermi_level": "mid-gap", "reaction": "Ge_Si(0) + Ni_i(0) → Ge_Si–Ni_i(0)", "binding_eV": {"HSE06": -0.1}}, {"fermi_level": "the conduction band's bottom", "reaction": "Ge_Si(0) + Ni_i(0) → Ge_Si–Ni_i(0)", "binding_eV": {"HSE06": -0.1}}], "between_neutral_defects_in_HSE06": {"binding_eV": {"HSE06": -0.1}, "with_their_carriers_in_the_crystal": []}}, "stable_charges_in_HSE06": [1, 0], "charge_transition_levels": [{"transition": "(+1/0)", "above_valence_band_eV": {"HSE06": 0.03}, "below_conduction_band_in_HSE06_eV": 1.11}], "parts_alone": {"Ge_Si": {"stable_charges_in_HSE06": [0], "charge_transition_levels": []}, "Ni_i": {"stable_charges_in_HSE06": [0], "charge_transition_levels": [], "levels_at_or_just_beyond_an_edge_in_HSE06": [{"transition": "(+1/0)", "above_valence_band_eV": {"HSE06": -0.02}, "below_conduction_band_in_HSE06_eV": 1.16}]}}, "states": [{"method": "HSE06, with r²SCAN's change to the finer mesh in its energy", "charge": 1, "stable_for_fermi_levels_eV": [0.0, 0.03], "net_spin_μB": 1, "structure": "One Ni lies between the sites, with 5 Si at 2.28 to 2.36 Å and 1 Ge at 2.38 Å. One Ge lies on a 4-fold site of Si, with 1 Ni at 2.38 Å and 4 Si at 2.39 to 2.53 Å. Those two atoms are 2.38 Å apart. Its largest moments, in μB, are 0.48 on Ni and 0.10 on Ge.", "energy_eV": {"HSE06": -9496.602}, "of_which_Kumagai_Oba_correction_eV": 0.167, "nearest_atoms": ["Ni -0.33 -0.33 1.09", "Ge 0.33 0.33 -1.09", "Si -1.03 -1.03 3.15", "Si 0.36 -2.48 1.71", "Si -2.49 0.36 1.71", "Si -1.09 1.79 0.40", "Si 1.79 -1.09 0.40", "Si 1.74 1.75 -2.39", "Si -1.07 -1.07 -2.42"]}, {"method": "HSE06, with r²SCAN's change to the finer mesh in its energy", "charge": 0, "stable_for_fermi_levels_eV": [0.03, 1.14], "net_spin_μB": 0, "structure": "One Ge lies on a 4-fold site of Si, with 4 Si at 2.38 to 2.45 Å and 1 Ni at 2.44 Å. One Ni lies between the sites, with 5 Si at 2.26 to 2.34 Å and 1 Ge at 2.44 Å. Those two atoms are 2.44 Å apart.", "energy_eV": {"HSE06": -9496.572}, "of_which_Kumagai_Oba_correction_eV": 0, "nearest_atoms": ["Ge 0.26 1.16 -0.26", "Ni -0.26 -1.16 0.26", "Si -1.12 -3.07 1.12", "Si 1.68 -0.27 1.14", "Si -1.14 -0.27 -1.68", "Si 0.25 -1.64 2.50", "Si -2.50 -1.64 -0.25", "Si 1.66 2.48 -1.66", "Si -1.13 2.50 1.13", "Si 1.60 -2.98 -1.60"], "next_state_found": {"method": "HSE06", "higher_by_eV": {"HSE06": 1.07}, "net_spin_μB": 2, "structure": "One Ge lies on a 4-fold site of Si, with 1 Ni at 2.37 Å and 4 Si at 2.39 to 2.53 Å. One Ni lies between the sites, with 5 Si at 2.28 to 2.35 Å and 1 Ge at 2.37 Å. Those two atoms are 2.37 Å apart. Its largest moments, in μB, are 0.53 on Ni, 0.12 on Ge and 0.10 on Si."}}], "search": {"charges_tried": [-2, -1, 0, 1, 2], "r2SCAN_relaxations_in_the_small_cell": 227, "r2SCAN_relaxations_in_the_main_cell": 10, "HSE06_relaxations": 3}, "host_crystal": {"lattice": "relaxed in r²SCAN", "primitive_cell_Å": ["0.0000 2.7221 -2.7221", "-2.7221 -2.7221 0.0000", "0.0000 2.7221 2.7221"], "atoms_Å": ["Si -2.0415 0.6805 -2.0416", "Si -0.6805 2.0416 2.0416"], "static_permittivity_in_r2SCAN_xx_yy_zz": [11.7, 11.7, 11.7], "supercells": {"small": {"atoms": 64, "nearest_image_Å": 10.9}, "main": {"atoms": 216, "nearest_image_Å": 16.3, "matrix": [[-3, -6, -3], [-3, 0, 3], [-3, 0, -3]], "k_point": [0.23, -0.23, -0.25]}, "large": {"atoms": 512, "nearest_image_Å": 21.8}}}, "notes_on_the_results": {"notes_with_values_in_HSE06_unless_they_name_another_method": ["Ge_Si–Ni_i(+1) was, in r²SCAN, 0.10 eV lower with its parts further apart, which isn't counted.", "Ge_Si–Ni_i(0) was, in r²SCAN, 0.11 eV lower with its parts further apart, which isn't counted."]}, "run_times": ["search of many r²SCAN relaxations, four at a time, in the small cell, 9 runs (64 to 65 atoms): 567 to 1,395 s each on 16 vCPUs (AMD EPYC).", "r²SCAN relaxation, in the main cell, 11 runs: 70 to 601 s each on 8 vCPUs (AMD EPYC).", "HSE06 band edges, in the primitive cell (2 atoms): 7 s on 32 vCPUs (AMD EPYC).", "r²SCAN band edges, in the primitive cell, 2 runs (2 atoms): 6 to 14 s each on 32 vCPUs (AMD EPYC).", "HSE06 relaxation, in the main cell, 4 runs: 7 to 24 s each on one H100.", "r²SCAN single point, in the main cell on 2×2×2 k-points, 5 runs: 87 to 298 s each on 16 vCPUs (AMD EPYC).", "r²SCAN single point, in the main cell, 2 runs: 68 to 155 s each on 8 vCPUs (AMD EPYC).", "r²SCAN relaxation, in the large cell: 113 s on 32 vCPUs (AMD EPYC).", "r²SCAN relaxation, in the large cell, 2 runs: 9 to 19 s each on one H100."]}